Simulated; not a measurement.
{"material": "amorphous SiO₂/largely crystalline HfO₂ with an oxide layer of 50% Y and 50% Zr", "family": "dipole layers between amorphous silica and largely crystalline hafnia", "design": {"dopant": "Y", "codopant": "Zr", "share": 50}, "added_cations_1e14_per_cm2": {"Y": 3.63, "Zr": 3.63}, "method": "Learned potentials made this structure. NEP89 quenched the two films, and PET-MAD relaxed them, and then, with every mass set to 25 u, melted the middle of the stack at 5000 K, held it at 3200 K for 4.5 ps, cooled it to 1400 K in 9 ps and then to 100 K, and relaxed it. r²SCAN at 500 eV (PAW, Γ point, dipole correction) then relaxed it for up to 12 steps, towards 0.12 eV/Å. Atoms tagged 0 stayed where the potentials put them, and those tagged 2 moved as one body. The undoped stacks' and crystalline oxides' values were calculated beforehand in the DFT code, with the same PAW files. A threshold shift is the vacuum step of a blank, which is the same stack with a layer of HfO₂, less this stack's.", "check_against_measurements": "This method missed its check: for six elements, differences between mean shifts were 0.32 V off, where 0.25 was allowed and predicting no change gives 0.44. That supports a large change's direction, and not its size. The other quantities are unchecked. Measured with Y alone, in other stacks: −0.14 V for 0.1 nm of its oxide, and −0.22 V for 0.7 nm (Zheng et al., IEEE Transactions on Electron Devices, 2022). No measured shift was compared for Zr.", "limits": "There is no silicon channel, gate metal or fixed charge, and the layer was put at the interface by hand. The potentials have no explicit long-range electrostatics. PET-MAD's energies favour large dipoles more than r²SCAN's do, so it probably exaggerates differences between layers. The slab's free faces can set its gap. The melt's height is fixed by an assumed volume for each oxide, which the added thickness mostly repeats.", "note": "This is one small glass. Its step scatters from glass to glass by 0.6 to 1.2 V, depending on the layer, so only the mean of many is a prediction. A state's shares are as the DFT code divides it among the atoms, and another division would give other shares.", "zero_of_the_shifts": "The blank only adds HfO₂ to HfO₂, which should shift nothing, yet its vacuum step lies 0.26 ± 0.05 V from that of the stack with no layer, for an unknown cause. So the zero of these shifts is unsure by about that much, and those from the blank were mostly more negative than the measured ones.", "threshold_shift_of_all_cells_V": {"mean": -0.286, "standard_error": 0.068, "cells": 128, "mean_from_the_stack_with_no_layer": -0.021}, "r2SCAN": {"vacuum_step_hafnia_less_silica_eV": -0.208, "slab_gap_eV": 4.465, "highest_filled_state_shares": {"O": 0.95, "Si": 0.0, "Hf": 0.05, "Y": 0.0, "Zr": 0.0}, "lowest_empty_state_shares": {"O": 0.35, "Si": 0.01, "Hf": 0.15, "Y": 0.07, "Zr": 0.42}, "threshold_shift_V": -1.649, "largest_force_left_eV_per_angstrom": 0.106, "dopants": {"Y": {"effective_coordination_number": 5.72, "oxygen_bond_angstrom": 2.274, "share_of_its_oxygens_on_Si": 0.4, "share_of_its_oxygens_on_Hf": 0.44}, "Zr": {"effective_coordination_number": 5.27, "oxygen_bond_angstrom": 2.084, "share_of_its_oxygens_on_Si": 0.29, "share_of_its_oxygens_on_Hf": 0.52}}, "Si_O_Si_bridges": 44, "oxygens_on_one_Si": 8, "O_O_bonds": 0}, "structure_from_the_learned_potentials": {"cell_angstrom": [10.5, 10.5, 29.0], "elements": "O O Si O Si O O O O O Si Si O O O O O O O Si O O Si O O O O O Si O O O O Si O Si O Si O O Si O O O Si O O O Si O Si Si Si Si Si O O O O O O O O O Si Si Si Si O Si O Si Hf O O O Hf Hf O O O O O O Hf Hf O O O O O O O O O O O O O O O Hf Hf O O Hf Hf O O Hf Hf O O O Hf O O Hf Hf Hf O Hf O O O O O Hf O O Hf Hf O Hf O O O O Hf Hf O O Hf Hf O Y Zr O Zr O Y O Y O Zr O O O O O O O O Zr O Y", "tags": "0001001101111000001110110011010100000101011001001011111111001111100000001122122121212221211112212222221121111222212211221121211222112111121211121111111111111111111111", "positions_angstrom": [[3.497, 2.172, 6.299], [4.709, 10.22, 8.626], [0.591, 2.062, 8.66], [7.387, 2.525, 9.337], [2.102, 1.363, 6.309], [1.678, 7.81, 5.201], [0.862, 2.248, 10.234], [4.896, 5.135, 13.055], [9.574, 1.588, 8.317], [8.744, 0.611, 10.59], [7.097, 4.054, 9.74], [9.27, 5.458, 11.533], [6.013, 4.188, 10.902], [1.025, 2.388, 5.643], [9.637, 4.157, 6.392], [4.038, 8.484, 5.853], [7.383, 0.137, 8.268], [5.687, 0.768, 6.459], [4.863, 8.437, 10.589], [5.756, 3.813, 12.455], [10.202, 6.327, 10.475], [10.448, 8.305, 8.934], [4.607, 0.992, 9.623], [8.459, 4.56, 10.459], [1.365, 6.654, 7.581], [8.922, 6.267, 8.012], [8.136, 7.86, 9.998], [2.347, 7.917, 9.895], [2.509, 8.99, 5.959], [0.972, 4.796, 14.954], [2.26, 10.498, 5.434], [3.165, 1.032, 10.325], [4.19, 7.248, 8.229], [8.236, 1.189, 9.136], [9.948, 6.637, 5.666], [6.011, 10.142, 7.6], [7.526, 5.428, 5.972], [3.937, 7.377, 9.835], [5.747, 3.474, 6.373], [2.054, 1.824, 12.647], [4.978, 2.168, 6.913], [9.811, 0.997, 13.127], [10.11, 4.59, 12.608], [4.911, 2.234, 8.556], [9.001, 5.64, 6.52], [6.925, 8.943, 12.063], [5.216, 6.1, 6.333], [1.629, 1.094, 7.857], [0.874, 5.319, 13.445], [0.963, 3.523, 8.02], [1.83, 1.343, 11.168], [9.395, 7.13, 9.28], [5.506, 9.564, 11.584], [3.596, 5.821, 12.319], [8.186, 8.083, 11.621], [3.891, 6.005, 10.698], [8.308, 6.592, 12.247], [2.25, 4.974, 12.588], [6.573, 4.87, 8.426], [2.074, 9.091, 7.511], [9.499, 9.014, 12.027], [5.68, 0.487, 10.766], [3.384, 7.32, 12.892], [5.519, 2.866, 15.729], [9.743, 0.139, 11.769], [6.244, 4.941, 6.819], [4.938, 7.596, 6.861], [1.471, 7.997, 8.507], [6.199, 8.6, 7.133], [1.042, 6.544, 5.982], [1.518, 5.007, 5.698], [0.704, 3.779, 6.418], [9.832, 9.134, 19.687], [9.552, 4.983, 17.808], [6.095, 6.582, 21.984], [9.595, 4.059, 21.794], [0.577, 1.421, 17.403], [7.845, 5.467, 22.276], [7.841, 9.346, 23.73], [6.348, 7.824, 18.245], [6.095, 4.058, 21.792], [4.316, 3.223, 18.743], [2.595, 6.581, 21.986], [8.979, 7.598, 18.891], [4.344, 5.468, 22.276], [0.843, 0.219, 22.262], [7.848, 6.907, 23.796], [9.9, 2.33, 18.826], [9.594, 1.338, 21.976], [3.908, 4.842, 16.214], [4.412, 0.176, 20.167], [5.164, 6.974, 15.329], [4.322, 5.388, 20.118], [4.342, 9.347, 23.734], [4.345, 6.906, 23.799], [0.833, 0.063, 20.269], [6.092, 9.31, 21.78], [4.343, 4.093, 23.745], [9.595, 6.584, 21.974], [4.342, 1.651, 23.791], [9.595, 9.313, 21.778], [6.095, 8.056, 23.367], [6.036, 4.329, 19.501], [1.164, 8.453, 18.892], [2.595, 9.308, 21.78], [0.81, 5.254, 16.886], [9.396, 4.133, 19.614], [2.346, 5.807, 18.158], [0.126, 7.067, 16.508], [0.844, 5.467, 22.275], [9.595, 8.055, 23.361], [0.845, 4.093, 23.747], [0.844, 1.65, 23.793], [0.57, 6.879, 13.313], [2.595, 8.056, 23.367], [2.594, 1.334, 21.975], [2.883, 8.097, 16.29], [7.939, 6.828, 17.357], [9.595, 2.8, 23.374], [6.094, 2.8, 23.372], [2.146, 9.608, 13.897], [3.783, 3.006, 16.776], [7.843, 4.093, 23.748], [0.756, 4.854, 20.131], [2.593, 4.057, 21.791], [4.032, 8.421, 19.112], [1.782, 3.285, 17.732], [4.343, 0.218, 22.26], [0.84, 6.906, 23.796], [6.094, 1.334, 21.978], [8.107, 1.182, 18.581], [2.635, 4.366, 19.508], [7.844, 1.651, 23.795], [2.63, 9.828, 19.601], [8.174, 1.354, 16.579], [7.45, 2.882, 19.363], [0.114, 2.249, 15.564], [0.843, 9.346, 23.733], [1.109, 8.692, 16.902], [7.844, 0.221, 22.261], [7.904, 10.272, 20.103], [0.57, 10.324, 15.92], [5.864, 9.32, 19.516], [2.594, 2.8, 23.37], [4.642, 9.796, 12.904], [4.339, 6.812, 17.594], [7.017, 10.106, 16.055], [7.789, 5.292, 20.148], [5.914, 4.965, 15.293], [5.057, 9.884, 15.557], [1.466, 8.397, 12.264], [9.744, 10.374, 18.122], [8.491, 2.305, 14.616], [6.972, 3.806, 13.544], [3.998, 8.468, 14.618], [7.075, 0.71, 14.327], [7.697, 5.477, 15.739], [2.957, 1.725, 15.368], [6.16, 5.309, 17.765], [6.4, 0.099, 18.027], [0.848, 10.464, 11.258], [7.978, 8.418, 16.136], [2.211, 0.359, 17.934], [1.317, 1.001, 14.386], [4.849, 2.531, 12.49], [4.898, 1.237, 14.147]]}, "structure_after_r2SCAN": {"cell_angstrom": [10.5, 10.5, 29.0], "elements": "O O Si O Si O O O O O Si Si O O O O O O O Si O O Si O O O O O Si O O O O Si O Si O Si O O Si O O O Si O O O Si O Si Si Si Si Si O O O O O O O O O Si Si Si Si O Si O Si Hf O O O Hf Hf O O O O O O Hf Hf O O O O O O O O O O O O O O O Hf Hf O O Hf Hf O O Hf Hf O O O Hf O O Hf Hf Hf O Hf O O O O O Hf O O Hf Hf O Hf O O O O Hf Hf O O Hf Hf O Y Zr O Zr O Y O Y O Zr O O O O O O O O Zr O Y", "tags": "0001001101111000001110110011010100000101011001001011111111001111100000001122122121212221211112212222221121111222212211221121211222112111121211121111111111111111111111", "positions_angstrom": [[3.497, 2.172, 6.299], [4.709, 10.22, 8.626], [0.591, 2.062, 8.66], [7.368, 2.51, 9.359], [2.102, 1.363, 6.309], [1.678, 7.81, 5.201], [0.865, 2.227, 10.236], [4.732, 5.114, 12.997], [9.574, 1.588, 8.317], [8.665, 0.54, 10.547], [7.083, 4.047, 9.73], [9.207, 5.446, 11.484], [6.013, 4.263, 10.882], [1.025, 2.388, 5.643], [9.637, 4.157, 6.392], [4.038, 8.484, 5.853], [7.383, 0.137, 8.268], [5.687, 0.768, 6.459], [4.878, 8.356, 10.555], [5.614, 3.81, 12.382], [10.165, 6.368, 10.484], [10.448, 8.305, 8.934], [4.586, 0.983, 9.63], [8.474, 4.564, 10.351], [1.365, 6.654, 7.581], [8.922, 6.267, 8.012], [8.078, 7.867, 9.962], [2.334, 7.913, 9.885], [2.509, 8.99, 5.959], [0.736, 4.667, 14.875], [2.26, 10.498, 5.434], [3.112, 0.947, 10.272], [4.19, 7.248, 8.229], [8.236, 1.189, 9.136], [9.948, 6.637, 5.666], [6.011, 10.142, 7.6], [7.526, 5.428, 5.972], [3.907, 7.332, 9.829], [5.747, 3.474, 6.373], [2.049, 1.628, 12.647], [4.978, 2.168, 6.913], [9.644, 0.969, 13.012], [9.998, 4.49, 12.504], [4.911, 2.234, 8.556], [9.001, 5.64, 6.52], [6.82, 8.895, 12.09], [5.216, 6.1, 6.333], [1.629, 1.094, 7.857], [0.722, 5.214, 13.383], [0.963, 3.523, 8.02], [1.793, 1.251, 11.143], [9.363, 7.155, 9.274], [5.406, 9.518, 11.581], [3.43, 5.77, 12.252], [8.067, 8.043, 11.598], [3.776, 5.934, 10.641], [8.195, 6.538, 12.181], [2.116, 4.881, 12.546], [6.573, 4.87, 8.426], [2.074, 9.091, 7.511], [9.399, 8.958, 11.99], [5.635, 0.446, 10.779], [3.171, 7.27, 12.785], [5.026, 2.846, 15.556], [9.663, 0.066, 11.696], [6.244, 4.941, 6.819], [4.938, 7.596, 6.861], [1.471, 7.997, 8.507], [6.199, 8.6, 7.133], [1.042, 6.544, 5.982], [1.518, 5.007, 5.698], [0.704, 3.779, 6.418], [9.302, 9.155, 19.496], [9.028, 4.99, 17.633], [5.525, 6.613, 21.781], [9.025, 4.09, 21.591], [0.067, 1.384, 17.297], [7.274, 5.497, 22.073], [7.27, 9.377, 23.527], [5.828, 7.782, 18.194], [5.524, 4.088, 21.589], [3.813, 3.208, 18.603], [2.024, 6.612, 21.783], [8.545, 7.585, 18.696], [3.774, 5.498, 22.073], [0.273, 0.25, 22.059], [7.277, 6.938, 23.593], [9.354, 2.35, 18.647], [9.023, 1.369, 21.773], [3.443, 4.831, 16.104], [3.859, 0.215, 19.967], [4.767, 6.96, 15.284], [3.774, 5.408, 19.9], [3.772, 9.378, 23.531], [3.774, 6.937, 23.596], [0.281, 0.105, 20.052], [5.521, 9.341, 21.578], [3.772, 4.124, 23.542], [9.024, 6.615, 21.771], [3.772, 1.682, 23.588], [9.024, 9.344, 21.576], [5.525, 8.087, 23.164], [5.497, 4.314, 19.349], [0.64, 8.456, 18.715], [2.024, 9.338, 21.577], [0.312, 5.208, 16.751], [8.84, 4.146, 19.431], [1.799, 5.798, 18.013], [-0.275, 7.01, 16.253], [0.273, 5.498, 22.072], [9.024, 8.085, 23.158], [0.275, 4.124, 23.544], [0.273, 1.681, 23.59], [0.407, 6.77, 13.244], [2.024, 8.087, 23.164], [2.023, 1.364, 21.772], [2.483, 8.067, 16.186], [7.405, 6.826, 17.254], [9.024, 2.831, 23.171], [5.523, 2.83, 23.169], [1.819, 9.519, 13.816], [3.314, 2.998, 16.637], [7.272, 4.124, 23.546], [0.201, 4.866, 19.936], [2.022, 4.088, 21.588], [3.502, 8.433, 18.967], [1.29, 3.249, 17.619], [3.772, 0.248, 22.057], [0.269, 6.936, 23.593], [5.523, 1.365, 21.775], [7.57, 1.201, 18.413], [2.082, 4.34, 19.345], [7.273, 1.682, 23.592], [2.096, 9.825, 19.431], [7.665, 1.392, 16.415], [6.908, 2.885, 19.22], [-0.294, 2.187, 15.45], [0.272, 9.376, 23.53], [0.679, 8.616, 16.728], [7.273, 0.251, 22.058], [7.35, 10.286, 19.916], [0.108, 10.254, 15.772], [5.322, 9.351, 19.345], [2.023, 2.83, 23.167], [4.39, 9.731, 12.782], [3.831, 6.763, 17.535], [6.558, 10.132, 15.887], [7.231, 5.326, 19.937], [5.5, 4.959, 15.267], [4.599, 9.951, 15.412], [1.263, 8.292, 12.158], [9.175, 10.39, 17.939], [8.125, 2.21, 14.451], [6.774, 3.737, 13.494], [3.642, 8.446, 14.556], [6.655, 0.68, 14.124], [7.27, 5.555, 15.605], [2.541, 1.675, 15.277], [5.671, 5.26, 17.573], [5.885, 0.101, 17.837], [0.751, 10.409, 11.17], [7.465, 8.427, 16.05], [1.713, 0.334, 17.755], [0.951, 0.917, 14.328], [4.668, 2.562, 12.266], [4.417, 1.266, 13.946]]}, "run_times": ["melt and quench of 2 cells with the learned potential PET-MAD, 64 runs (166 atoms): 2,063 to 6,118 s each on 4 vCPUs (AMD EPYC, Intel Xeon).", "r²SCAN relaxation, 128 runs (166 atoms): 125 to 1,102 s each on 16 vCPUs (AMD EPYC, Intel Xeon).", "HSE06 single point, 4 runs (166 atoms): 423 to 1,475 s each on 16 vCPUs (AMD EPYC, Intel Xeon)."]}